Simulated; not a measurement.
{"formula": "BaSrBiSbO6", "space_group": "P-1", "property": "effective masses", "method": {"name": "r²SCAN without spin–orbit coupling or phonons, as the bare bands' conductivity masses, averaged over each edge's carriers at 300 K", "program": "The DFT code and BoltzTraP2 26.3.1", "known_error": "Without spin–orbit coupling, masses in compounds of Tl, Pb, Bi, Po or At can be far off, and in our tests on two lead chalcogenides were about four times the measured ones or more."}, "notes": ["A carrier's mass is the harmonic mean over directions.", "The distance to the next band is the least at one k-point, among the states within 0.1 eV of the edge.", "Spin–orbit coupling on its heavy atoms can change the masses markedly.", "Coordinates of k are in the reciprocal axes of the conventional cell.", "The remaining notes are on the crystal's structure and ground state.", "With spin–orbit coupling a gap in r²SCAN is usually too narrow, so it needn't be nearer the real one than the gap without."], "values": {"electron_mass_mₑ": 0.42, "electron_masses_by_direction_mₑ": {"at 13° from [110]": 0.38, "across that direction": 0.44}, "electron_density_of_states_mass_mₑ": 0.42, "effective_density_of_conduction_states_at_300_K_per_cm3": 6.8e+18, "conduction_bottom_at": "zone-boundary point k = (0.5, 0, 0.5)", "distance_to_the_next_conduction_band_eV": 0.1, "hole_mass_mₑ": 0.92, "hole_masses_by_direction_mₑ": {"at 5° from [110]": 0.43, "at 21° from [1−10]": 2.1, "at 20° from [10−1]": 2.3}, "hole_density_of_states_mass_mₑ": 1.3, "effective_density_of_valence_states_at_300_K_per_cm3": 3.6e+19, "valence_top_at": "zone-boundary point k = (0.5, 0.5, 0)", "distance_to_the_next_valence_band_eV": 0.1}, "structure": {"cell": {"a": 5.999, "b": 6.007, "c": 8.468, "alpha": 89.58, "beta": 89.41, "gamma": 89.85}, "sites": [["Ba", "2i", 0.0041, 0.5198, 0.2505], ["Sr", "2i", 0.4905, 0.0302, 0.2476], ["Bi", "1a", 0, 0, 0], ["Bi", "1h", 0.5, 0.5, 0.5], ["Sb", "1b", 0, 0, 0.5], ["Sb", "1e", 0.5, 0.5, 0], ["O", "2i", 0.0861, 0.9965, 0.7289], ["O", "2i", 0.2075, 0.2542, 0.462], ["O", "2i", 0.2378, 0.299, 0.0275], ["O", "2i", 0.2557, 0.7955, 0.4502], ["O", "2i", 0.3098, 0.7691, 0.0454], ["O", "2i", 0.439, 0.5389, 0.77]], "relaxed_in": "r²SCAN", "starting_structure": "a calculated one from the Alexandria database"}, "ground_state": {"method": "r²SCAN", "program": "dft", "energy_above_hull_meV_per_atom": 19, "magnetic_order": "none"}, "notes_on_the_results": {"notes": ["The remaining notes are on the crystal's structure and ground state.", "Without spin–orbit coupling, a wide gap in r²SCAN of an oxide of Bi is typically within about 10% of the measured edge of absorption."]}, "run_times": {"this_property": ["r²SCAN single point with band energies, 5 runs (20 atoms, 36 k-points): from 15 s (bands at 98 k-points) to 23 s (bands at 320 k-points) on 16 vCPUs (AMD EPYC), summing to 95 s.", "BoltzTraP2, band interpolation and Boltzmann transport (20 atoms, 4 bands, 619 irreducible k-points): 10 s on 4 vCPUs (AMD EPYC).", "Together these used 26 vCPU-minutes."]}}